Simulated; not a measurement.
{"material": "amorphous InTaO₄ on monolayer MoS₂", "family": "amorphous insulators on monolayer channels", "design": {"channel": "MoS2", "host": "In", "guest": "Ta", "share": 0.5, "nitrogen": 0}, "what": "one periodic stack of amorphous InTaO₄ and monolayer MoS₂, with two interfaces", "formula": "In19Mo12Ta19H8O80S24", "method": "A stack is periodic, with one perfect trigonal prismatic sheet of 12 formula units between the two faces of a film of the insulator. The film was melted and quenched alone by the learned potential PET-MAD, with every mass set to 25 u, and four hydrogens on each face, which extra anions balance (two H₂O in an oxide). Restraints kept it within 21 Å, the anions apart, and each hydrogen on an anion near its face. That potential, with D3's dispersion, laid the sheet on the film and set the stack's height. Then r²SCAN+rVV10 relaxed its atoms for up to about eight steps at Γ, and r²SCAN at one other k-point lined up the sheet and the film's middle by the potentials at their atoms. The insulator's edges are medians over 6 cells of the glass alone, which PET-MAD quenched and r²SCAN relaxed. They are from PBE0 with 1/ε∞ of exact exchange, in one snapshot of PET-MAD's zero-point and 300 K vibrations. The sheet is cut from the 2H crystal, as r²SCAN+rVV10 relaxes that. Its edges are the free sheet's in HSE06, each moved as spin–orbit coupling moves r²SCAN's. The code is our DFT code, but for the crystal, the spin–orbit shifts and the glass's ε∞, which are VASP's.", "check_against_measurements": {"summary": "This method failed its check, against 20 barriers for holes by photoemission on MoS₂ and WS₂ of one or more layers. A change of insulator was 1.31 eV off (root mean square), where 0.5 was allowed and predicting no change gives 1.28. The values were 1.0 eV off, and the worst, one each of TiO₂ and ZnO, 2.5 eV. Three changes of channel on silica were 0.95 eV off, against 0.57. Six conduction edges by internal photoemission were from 0.4 eV too low to 1.4 eV too high. These figures are from before hydrogen was tethered to the anions in the melt. The channel's gap, which the barrier for electrons subtracts, is unchecked, as are the density, the permittivity and the bonds.", "properties": {}}, "caveats": ["The barriers rest on the dipoles of the film's faces, which the potential and the assumed amount of hydrogen set, and the standard errors leave that out. The potential feels no long-range field, and nothing keeps a film unpolarised. So a stack's barriers are for the film's middle, between faces whose own can differ by 2 eV. An insulator that is grown on a sheet may meet it quite differently, and its screening of the sheet's gap isn't included.", "A stack has a gap if r²SCAN gives it over 0.3 eV at its one k-point. The others are averaged in, and the mean is unsound if they are the majority.", "By our own rule, a cell is partly crystallised if its cations' strongest Bragg peak is over half a perfect crystal's. Glassy ones have 0.15 to 0.4 of it, and some lie between.", "The hybrid's gaps of these glasses can miss those of real films by about 2 eV either way. Silica's is 9.9 eV against a measured 8.9 (Afanas'ev and Stesmans, 2000).", "The quick quench leaves defects in some films, such as molecules of water, or silicon with under four anions."], "this_stack": {"electron_barrier_ev": 0.495, "hole_barrier_ev": 2.131, "r2scan_gap_at_one_k_point_ev": 2.079}, "mean_of_all_stacks": {"electron_barrier_ev": 0.655, "hole_barrier_ev": 1.969, "percent_with_a_gap": 100.0}, "partly_crystallised": false, "strongest_bragg_peak_of_the_cations": 0.31, "closest_pair_across_without_hydrogen": {"atoms": "S–O", "angstrom": 2.78}, "hydrogens_on_no_anion": 0, "oxygens_with_two_or_more_hydrogens": 1, "quench_ps": 15.6, "structure_from_learned_potential": {"lattice_angstrom": [[11.0, 0.0, 0.0], [-5.5, 9.526, 0.0], [0.0, 0.0, 24.682]], "sites_fractional": [["Mo", 0.1892, 0.6812, 0.0598], ["S", 0.8551, 0.3479, 0.9963], ["S", 0.8567, 0.3491, 0.1226], ["Mo", 0.357, 0.0166, 0.0595], ["S", 0.0228, 0.6802, 0.9962], ["S", 0.0218, 0.6818, 0.1218], ["Mo", 0.1892, 0.1813, 0.0581], ["S", 0.8548, 0.8477, 0.9958], ["S", 0.8563, 0.8483, 0.122], ["Mo", 0.3552, 0.5147, 0.0595], ["S", 0.0209, 0.181, 0.9957], ["S", 0.0233, 0.1809, 0.1211], ["Mo", 0.5245, 0.849, 0.061], ["S", 0.1898, 0.5157, 0.9965], ["S", 0.1886, 0.5142, 0.1225], ["Mo", 0.5225, 0.3484, 0.0591], ["S", 0.1897, 0.0138, 0.9954], ["S", 0.189, 0.0156, 0.1208], ["Mo", 0.6889, 0.6812, 0.0593], ["S", 0.3563, 0.3495, 0.9958], ["S", 0.3546, 0.3473, 0.1218], ["Mo", 0.8553, 0.0142, 0.0591], ["S", 0.5218, 0.6824, 0.997], ["S", 0.5223, 0.6801, 0.123], ["Mo", 0.6897, 0.1818, 0.0598], ["S", 0.3598, 0.8505, 0.9989], ["S", 0.3553, 0.8497, 0.123], ["Mo", 0.8556, 0.5143, 0.0592], ["S", 0.5232, 0.1817, 0.9965], ["S", 0.5227, 0.1833, 0.1227], ["Mo", 0.022, 0.8475, 0.0586], ["S", 0.6895, 0.5147, 0.9962], ["S", 0.6893, 0.5149, 0.1223], ["Mo", 0.0223, 0.3481, 0.059], ["S", 0.6884, 0.0144, 0.997], ["S", 0.6917, 0.0167, 0.1233], ["In", 0.6601, 0.0253, 0.4004], ["O", 0.961, 0.9666, 0.8327], ["O", 0.7282, 0.6401, 0.8631], ["Ta", 0.9678, 0.3745, 0.598], ["Ta", 0.5257, 0.5839, 0.5961], ["O", 0.7823, 0.191, 0.3469], ["O", 0.7906, 0.7321, 0.4525], ["O", 0.2925, 0.3518, 0.2754], ["O", 0.2713, 0.0697, 0.4397], ["O", 0.0631, 0.6582, 0.7451], ["O", 0.1076, 0.5498, 0.3188], ["Ta", 0.1629, 0.09, 0.8065], ["O", 0.5272, 0.7512, 0.5804], ["O", 0.4237, 0.0264, 0.7645], ["O", 0.8227, 0.3734, 0.5609], ["In", 0.9876, 0.332, 0.3], ["O", 0.5514, 0.3183, 0.8768], ["O", 0.6271, 0.2774, 0.7862], ["O", 0.3154, 0.8104, 0.5431], ["O", 0.4208, 0.5926, 0.3401], ["O", 0.282, 0.7567, 0.7967], ["Ta", 0.9008, 0.6141, 0.6975], ["O", 0.5206, 0.1227, 0.3703], ["O", 0.1009, 0.3637, 0.661], ["Ta", 0.6477, 0.244, 0.3094], ["Ta", 0.3531, 0.9727, 0.4067], ["O", 0.344, 0.2939, 0.3781], ["O", 0.86, 0.4921, 0.8343], ["O", 0.4604, 0.846, 0.3822], ["O", 0.2834, 0.0698, 0.8574], ["O", 0.7867, 0.1803, 0.4628], ["In", 0.3143, 0.1932, 0.5116], ["O", 0.0619, 0.7619, 0.5549], ["In", 0.167, 0.5373, 0.7132], ["O", 0.2495, 0.7467, 0.8994], ["In", 0.1399, 0.1775, 0.4056], ["O", 0.924, 0.6082, 0.4751], ["Ta", 0.0135, 0.2873, 0.8276], ["Ta", 0.436, 0.4218, 0.3272], ["O", 0.0168, 0.5582, 0.65], ["In", 0.1941, 0.7467, 0.615], ["Ta", 0.9566, 0.1977, 0.7047], ["In", 0.6856, 0.2239, 0.7117], ["O", 0.0402, 0.0146, 0.345], ["In", 0.3137, 0.7067, 0.3258], ["O", 0.3581, 0.8203, 0.2511], ["O", 0.9698, 0.0561, 0.6726], ["O", 0.7289, 0.8713, 0.3644], ["O", 0.1415, 0.9359, 0.7642], ["O", 0.214, 0.7936, 0.444], ["In", 0.1483, 0.1378, 0.2666], ["O", 0.5269, 0.1149, 0.6572], ["O", 0.5836, 0.1231, 0.2556], ["In", 0.9394, 0.5877, 0.313], ["O", 0.8425, 0.2462, 0.6526], ["O", 0.6472, 0.0288, 0.552], ["O", 0.2343, 0.9406, 0.6597], ["Ta", 0.114, 0.6684, 0.497], ["O", 0.3374, 0.1218, 0.2767], ["O", 0.0809, 0.9584, 0.226], ["O", 0.5715, 0.4913, 0.7761], ["O", 0.0616, 0.2996, 0.3732], ["O", 0.6755, 0.5839, 0.5647], ["O", 0.9961, 0.1978, 0.2446], ["O", 0.0021, 0.3757, 0.7621], ["Ta", 0.8878, 0.8748, 0.3888], ["O", 0.5939, 0.5424, 0.3916], ["Ta", 0.4204, 0.412, 0.7291], ["O", 0.5494, 0.0517, 0.8707], ["O", 0.8445, 0.1881, 0.8629], ["O", 0.2158, 0.2856, 0.4773], ["O", 0.8527, 0.6977, 0.7596], ["O", 0.0372, 0.7677, 0.863], ["O", 0.1095, 0.4541, 0.8635], ["O", 0.4723, 0.1977, 0.5591], ["Ta", 0.4771, 0.1365, 0.8337], ["O", 0.3702, 0.4356, 0.5649], ["Ta", 0.2659, 0.8598, 0.7421], ["O", 0.5199, 0.549, 0.6702], ["O", 0.9936, 0.2532, 0.5526], ["O", 0.0971, 0.5022, 0.4608], ["Ta", 0.3784, 0.1276, 0.6307], ["O", 0.888, 0.9179, 0.5593], ["In", 0.8632, 0.7303, 0.5328], ["O", 0.7855, 0.1193, 0.7419], ["Ta", 0.5024, 0.8587, 0.5208], ["O", 0.3082, 0.4823, 0.7467], ["O", 0.2998, 0.7486, 0.686], ["O", 0.8261, 0.4477, 0.3823], ["In", 0.6515, 0.2185, 0.5179], ["O", 0.2458, 0.8731, 0.3438], ["O", 0.8865, 0.7081, 0.3625], ["In", 0.8494, 0.0551, 0.5154], ["O", 0.4839, 0.0009, 0.4687], ["O", 0.2124, 0.0837, 0.5813], ["In", 0.2206, 0.9035, 0.2596], ["O", 0.8331, 0.3852, 0.2769], ["Ta", 0.895, 0.7751, 0.8292], ["O", 0.748, 0.4385, 0.6955], ["O", 0.145, 0.2287, 0.8638], ["O", 0.6456, 0.3809, 0.4688], ["O", 0.9119, 0.7433, 0.6468], ["O", 0.1392, 0.5513, 0.5618], ["O", 0.578, 0.3784, 0.3032], ["In", 0.5384, 0.7017, 0.4116], ["O", 0.4091, 0.6609, 0.4809], ["In", 0.2392, 0.4655, 0.5099], ["O", 0.3824, 0.2709, 0.6702], ["Ta", 0.6783, 0.4544, 0.8298], ["O", 0.3271, 0.2376, 0.7731], ["In", 0.0843, 0.6167, 0.836], ["O", 0.6495, 0.8844, 0.4666], ["In", 0.0289, 0.9522, 0.622], ["In", 0.931, 0.3469, 0.4174], ["O", 0.0248, 0.7082, 0.2453], ["O", 0.9523, 0.0164, 0.4456], ["Ta", 0.7473, 0.5366, 0.4263], ["O", 0.0645, 0.186, 0.77], ["H", 0.9051, 0.1222, 0.2339], ["H", 0.451, 0.9045, 0.2511], ["H", 0.9844, 0.7657, 0.2336], ["H", 0.4055, 0.1732, 0.2488], ["H", 0.2333, 0.8256, 0.9008], ["H", 0.2038, 0.2753, 0.8946], ["H", 0.7415, 0.1306, 0.8632], ["H", 0.3363, 0.7821, 0.879]]}, "structure_after_r2scan": {"lattice_angstrom": [[11.0, 0.0, 0.0], [-5.5, 9.526, 0.0], [0.0, 0.0, 24.682]], "sites_fractional": [["Mo", 0.2663, 0.6964, 0.0618], ["S", 0.9323, 0.3627, 0.999], ["S", 0.9327, 0.363, 0.1257], ["Mo", 0.4338, 0.0301, 0.0614], ["S", 0.098, 0.6947, 0.9989], ["S", 0.1, 0.6971, 0.1248], ["Mo", 0.2667, 0.1957, 0.0616], ["S", 0.9325, 0.8628, 0.9976], ["S", 0.9306, 0.8604, 0.124], ["Mo", 0.4318, 0.5292, 0.0618], ["S", 0.0999, 0.1969, 0.9987], ["S", 0.1002, 0.1951, 0.1247], ["Mo", 0.5999, 0.8629, 0.0619], ["S", 0.2652, 0.5294, 0.9985], ["S", 0.2659, 0.53, 0.1255], ["Mo", 0.5992, 0.3626, 0.0613], ["S", 0.2663, 0.0289, 0.9981], ["S", 0.2667, 0.0284, 0.1248], ["Mo", 0.7653, 0.6954, 0.0606], ["S", 0.432, 0.363, 0.9983], ["S", 0.4327, 0.3625, 0.1249], ["Mo", 0.9324, 0.0286, 0.0615], ["S", 0.5979, 0.6957, 0.9981], ["S", 0.5996, 0.6956, 0.1248], ["Mo", 0.7661, 0.1964, 0.0622], ["S", 0.4341, 0.863, 0.9989], ["S", 0.4336, 0.8638, 0.1248], ["Mo", 0.932, 0.529, 0.0622], ["S", 0.6006, 0.1964, 0.9982], ["S", 0.599, 0.1969, 0.125], ["Mo", 0.0987, 0.8626, 0.0615], ["S", 0.7662, 0.5282, 0.9979], ["S", 0.7651, 0.5297, 0.1249], ["Mo", 0.0994, 0.3632, 0.0622], ["S", 0.7657, 0.0298, 0.9987], ["S", 0.7667, 0.0294, 0.1254], ["In", 0.6388, 0.0167, 0.3981], ["O", 0.9411, 0.9583, 0.834], ["O", 0.7319, 0.6401, 0.8606], ["Ta", 0.9344, 0.3789, 0.5983], ["Ta", 0.5052, 0.5777, 0.5945], ["O", 0.7568, 0.1849, 0.3447], ["O", 0.7737, 0.731, 0.4523], ["O", 0.2682, 0.3456, 0.2765], ["O", 0.2449, 0.0585, 0.4389], ["O", 0.0381, 0.6833, 0.7281], ["O", 0.0753, 0.5398, 0.3198], ["Ta", 0.1433, 0.0967, 0.8082], ["O", 0.5058, 0.7461, 0.5818], ["O", 0.3803, 0.0057, 0.7728], ["O", 0.7822, 0.3531, 0.5607], ["In", 0.9601, 0.3237, 0.2966], ["O", 0.546, 0.3137, 0.8811], ["O", 0.5974, 0.264, 0.7884], ["O", 0.2925, 0.8038, 0.5415], ["O", 0.393, 0.586, 0.3408], ["O", 0.2396, 0.7167, 0.7838], ["Ta", 0.8654, 0.6192, 0.6905], ["O", 0.4987, 0.1181, 0.3699], ["O", 0.092, 0.391, 0.6615], ["Ta", 0.6207, 0.2382, 0.3081], ["Ta", 0.3314, 0.966, 0.4048], ["O", 0.3219, 0.2918, 0.3798], ["O", 0.849, 0.4892, 0.8232], ["O", 0.4347, 0.8402, 0.3812], ["O", 0.2607, 0.0822, 0.8613], ["O", 0.7666, 0.176, 0.4594], ["In", 0.2856, 0.1753, 0.5117], ["O", 0.0439, 0.7645, 0.5505], ["In", 0.1864, 0.5598, 0.7195], ["O", 0.2677, 0.7453, 0.8931], ["In", 0.1157, 0.1719, 0.4047], ["O", 0.9014, 0.5997, 0.4746], ["Ta", 0.9646, 0.2697, 0.8261], ["Ta", 0.4114, 0.4178, 0.3278], ["O", 0.9684, 0.5561, 0.6391], ["In", 0.1642, 0.7391, 0.6127], ["Ta", 0.9642, 0.2307, 0.7052], ["In", 0.6747, 0.2324, 0.7157], ["O", 0.0176, 0.0087, 0.3442], ["In", 0.2828, 0.6973, 0.326], ["O", 0.3256, 0.8034, 0.2493], ["O", 0.9655, 0.0836, 0.6717], ["O", 0.7034, 0.8637, 0.3634], ["O", 0.1096, 0.9323, 0.7674], ["O", 0.1935, 0.7845, 0.441], ["In", 0.1235, 0.1309, 0.2668], ["O", 0.5104, 0.1133, 0.6636], ["O", 0.5531, 0.1157, 0.2551], ["In", 0.9085, 0.5801, 0.3104], ["O", 0.826, 0.2458, 0.6563], ["O", 0.6279, 0.0213, 0.5494], ["O", 0.2167, 0.9392, 0.6631], ["Ta", 0.093, 0.662, 0.4946], ["O", 0.3119, 0.1147, 0.2798], ["O", 0.0648, 0.9577, 0.2231], ["O", 0.5609, 0.4866, 0.7795], ["O", 0.036, 0.29, 0.3697], ["O", 0.649, 0.5793, 0.5572], ["O", 0.975, 0.1921, 0.2423], ["O", 0.0188, 0.4041, 0.7641], ["Ta", 0.863, 0.8688, 0.388], ["O", 0.5712, 0.5397, 0.3927], ["Ta", 0.4207, 0.4084, 0.7279], ["O", 0.5086, 0.0314, 0.8742], ["O", 0.8064, 0.167, 0.8691], ["O", 0.1865, 0.2698, 0.4792], ["O", 0.8252, 0.7055, 0.7524], ["O", 0.0341, 0.7616, 0.8578], ["O", 0.0518, 0.4249, 0.8707], ["O", 0.4484, 0.1836, 0.5588], ["Ta", 0.4503, 0.1309, 0.8387], ["O", 0.3433, 0.4302, 0.5674], ["Ta", 0.2287, 0.8551, 0.738], ["O", 0.5173, 0.5447, 0.6682], ["O", 0.9789, 0.2654, 0.5527], ["O", 0.0728, 0.4925, 0.4596], ["Ta", 0.3646, 0.1219, 0.6312], ["O", 0.8697, 0.9251, 0.5568], ["In", 0.8443, 0.7331, 0.5335], ["O", 0.8074, 0.1716, 0.7573], ["Ta", 0.479, 0.8468, 0.521], ["O", 0.312, 0.481, 0.7444], ["O", 0.2832, 0.753, 0.6799], ["O", 0.7981, 0.4415, 0.3806], ["In", 0.6199, 0.2021, 0.512], ["O", 0.2229, 0.8655, 0.3421], ["O", 0.8606, 0.7012, 0.3619], ["In", 0.8335, 0.0637, 0.514], ["O", 0.4619, 0.9964, 0.4676], ["O", 0.1919, 0.075, 0.5839], ["In", 0.1988, 0.8982, 0.2574], ["O", 0.8049, 0.3771, 0.2748], ["Ta", 0.8938, 0.7744, 0.8226], ["O", 0.717, 0.4369, 0.6957], ["O", 0.1054, 0.2214, 0.8627], ["O", 0.6215, 0.3726, 0.4675], ["O", 0.8742, 0.7479, 0.6383], ["O", 0.1101, 0.5475, 0.5605], ["O", 0.5547, 0.3762, 0.3034], ["In", 0.5094, 0.6927, 0.4123], ["O", 0.3807, 0.6489, 0.4831], ["In", 0.2031, 0.4466, 0.5131], ["O", 0.3682, 0.268, 0.6677], ["Ta", 0.6673, 0.45, 0.8322], ["O", 0.3085, 0.2319, 0.771], ["In", 0.076, 0.6052, 0.8406], ["O", 0.6199, 0.8736, 0.465], ["In", 0.002, 0.962, 0.6217], ["In", 0.9092, 0.3445, 0.4132], ["O", 0.9994, 0.7038, 0.2443], ["O", 0.9256, 0.0141, 0.4439], ["Ta", 0.7253, 0.5318, 0.4268], ["O", 0.0486, 0.1905, 0.7701], ["H", 0.8878, 0.1205, 0.2266], ["H", 0.4214, 0.8822, 0.2469], ["H", 0.9604, 0.7615, 0.2314], ["H", 0.3794, 0.1657, 0.2515], ["H", 0.2488, 0.8164, 0.9073], ["H", 0.1297, 0.2395, 0.9005], ["H", 0.704, 0.1086, 0.8683], ["H", 0.3548, 0.7994, 0.8729]]}, "definitions": "The barrier for holes is the channel's valence edge less the insulator's, and that for electrons is the insulator's conduction edge less the channel's. By our own rule, the glass's valence edge passes over one filled level for every 20 anions, which in oxides usually puts it 0.2 to 0.7 eV under the highest, and with nitrogen can put it further. Its conduction edge passes over up to as many empty levels that are spread over fewer than ten atoms.", "run_times": ["r²SCAN and HSE06 on the channel in our DFT code, 2 runs (3 to 12 atoms): 8 to 30 s each on 16 vCPUs (AMD EPYC, Intel Xeon).", "melt, quench and vibrations of the glass with PET-MAD, 6 runs (108 atoms): 1,815 to 2,124 s each on 4 vCPUs (AMD EPYC).", "r²SCAN relaxation of the glass in our DFT code, 6 runs (108 atoms): 241 to 476 s each on 16 vCPUs (AMD EPYC).", "levels of the glass in our DFT code, once with HSE06 and twice with dielectric-dependent PBE0, 6 runs (108 atoms): 308 to 527 s each on 16 vCPUs (AMD EPYC, Intel Xeon).", "melt and quench of the film with PET-MAD, 16 runs (126 atoms): 1,960 to 2,379 s each on 4 vCPUs (AMD EPYC).", "relaxation of the sheet on the film with PET-MAD and D3, 16 runs (162 atoms): 306 to 633 s each on 4 vCPUs (AMD EPYC, Intel Xeon).", "r²SCAN+rVV10 relaxation of the stack in our DFT code, 16 runs (162 atoms): 56 to 187 s each on 16 vCPUs (AMD EPYC, Intel Xeon)."]}